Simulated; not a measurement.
{"material": "amorphous Nb₀.₈Zr₀.₂O₂.₄ on monolayer WSe₂", "family": "amorphous insulators on monolayer channels", "design": {"channel": "WSe2", "host": "Nb", "guest": "Zr", "share": 0.2, "nitrogen": 0}, "what": "one periodic stack of amorphous Nb₀.₈Zr₀.₂O₂.₄ and monolayer WSe₂, with two interfaces", "formula": "Nb28W12Zr7H8O88Se24", "method": "A stack is periodic, with one perfect trigonal prismatic sheet of 12 formula units between the two faces of a film of the insulator. The film was melted and quenched alone by the learned potential PET-MAD, with every mass set to 25 u, and four hydrogens on each face, which extra anions balance (two H₂O in an oxide). Restraints kept it within 21 Å, the anions apart, and each hydrogen on an anion near its face. That potential, with D3's dispersion, laid the sheet on the film and set the stack's height. Then r²SCAN+rVV10 relaxed its atoms for up to about eight steps at Γ, and r²SCAN at one other k-point lined up the sheet and the film's middle by the potentials at their atoms. The insulator's edges are medians over 6 cells of the glass alone, which PET-MAD quenched and r²SCAN relaxed. They are from PBE0 with 1/ε∞ of exact exchange, in one snapshot of PET-MAD's zero-point and 300 K vibrations. The sheet is cut from the 2H crystal, as r²SCAN+rVV10 relaxes that. Its edges are the free sheet's in HSE06, each moved as spin–orbit coupling moves r²SCAN's. The code is our DFT code, but for the crystal, the spin–orbit shifts and the glass's ε∞, which are VASP's.", "check_against_measurements": {"summary": "This method failed its check, against 20 barriers for holes by photoemission on MoS₂ and WS₂ of one or more layers. A change of insulator was 1.31 eV off (root mean square), where 0.5 was allowed and predicting no change gives 1.28. The values were 1.0 eV off, and the worst, one each of TiO₂ and ZnO, 2.5 eV. Three changes of channel on silica were 0.95 eV off, against 0.57. Six conduction edges by internal photoemission were from 0.4 eV too low to 1.4 eV too high. These figures are from before hydrogen was tethered to the anions in the melt. The channel's gap, which the barrier for electrons subtracts, is unchecked, as are the density, the permittivity and the bonds.", "properties": {}}, "caveats": ["The barriers rest on the dipoles of the film's faces, which the potential and the assumed amount of hydrogen set, and the standard errors leave that out. The potential feels no long-range field, and nothing keeps a film unpolarised. So a stack's barriers are for the film's middle, between faces whose own can differ by 2 eV. An insulator that is grown on a sheet may meet it quite differently, and its screening of the sheet's gap isn't included.", "A stack has a gap if r²SCAN gives it over 0.3 eV at its one k-point. The others are averaged in, and the mean is unsound if they are the majority.", "By our own rule, a cell is partly crystallised if its cations' strongest Bragg peak is over half a perfect crystal's. Glassy ones have 0.15 to 0.4 of it, and some lie between.", "The hybrid's gaps of these glasses can miss those of real films by about 2 eV either way. Silica's is 9.9 eV against a measured 8.9 (Afanas'ev and Stesmans, 2000).", "The quick quench leaves defects in some films, such as molecules of water, or silicon with under four anions."], "this_stack": {"electron_barrier_ev": -0.234, "hole_barrier_ev": 3.591, "r2scan_gap_at_one_k_point_ev": 1.098}, "mean_of_all_stacks": {"electron_barrier_ev": -0.336, "hole_barrier_ev": 3.692, "percent_with_a_gap": 93.75}, "partly_crystallised": false, "strongest_bragg_peak_of_the_cations": 0.24, "closest_pair_across_without_hydrogen": {"atoms": "Se–O", "angstrom": 3.03}, "hydrogens_on_no_anion": 0, "oxygens_with_two_or_more_hydrogens": 2, "quench_ps": 14.4, "structure_from_learned_potential": {"lattice_angstrom": [[11.424, 0.0, 0.0], [-5.712, 9.894, 0.0], [0.0, 0.0, 26.48]], "sites_fractional": [["W", 0.1638, 0.6632, 0.0619], ["Se", 0.8317, 0.3307, 0.9999], ["Se", 0.8315, 0.3304, 0.1258], ["W", 0.3315, 0.9977, 0.0621], ["Se", 0.9976, 0.664, 0.9994], ["Se", 0.9989, 0.6641, 0.1256], ["W", 0.1649, 0.1643, 0.063], ["Se", 0.8311, 0.8304, 0.0003], ["Se", 0.8326, 0.8315, 0.126], ["W", 0.3309, 0.4967, 0.0634], ["Se", 0.9984, 0.1641, 0.0002], ["Se", 0.998, 0.1646, 0.1257], ["W", 0.4985, 0.8314, 0.0629], ["Se", 0.1659, 0.4968, 0.9995], ["Se", 0.1643, 0.498, 0.1256], ["W", 0.4984, 0.3308, 0.0632], ["Se", 0.1645, 0.9978, 0.9998], ["Se", 0.1652, 0.9972, 0.1255], ["W", 0.6662, 0.664, 0.0637], ["Se", 0.332, 0.3311, 0.0004], ["Se", 0.3313, 0.3304, 0.1262], ["W", 0.8315, 0.9975, 0.063], ["Se", 0.4994, 0.6636, 0.0018], ["Se", 0.4982, 0.6647, 0.1261], ["W", 0.6653, 0.1641, 0.0629], ["Se", 0.3323, 0.8307, 0.9994], ["Se", 0.3301, 0.83, 0.124], ["W", 0.8319, 0.4975, 0.0628], ["Se", 0.4992, 0.165, 1.0], ["Se", 0.4981, 0.163, 0.1256], ["W", 0.9981, 0.8304, 0.0627], ["Se", 0.6649, 0.4976, 0.0004], ["Se", 0.6655, 0.4968, 0.1262], ["W", 0.9984, 0.3312, 0.0627], ["Se", 0.6651, 0.9973, 0.0], ["Se", 0.6644, 0.9974, 0.1256], ["O", 0.8664, 0.2807, 0.6649], ["Zr", 0.8539, 0.1722, 0.4938], ["O", 0.1512, 0.5299, 0.6743], ["Nb", 0.8403, 0.4691, 0.5564], ["O", 0.4702, 0.6491, 0.8882], ["O", 0.7862, 0.2443, 0.429], ["O", 0.5454, 0.2288, 0.5034], ["O", 0.8731, 0.8881, 0.3632], ["O", 0.9023, 0.6273, 0.59], ["Nb", 0.5817, 0.9146, 0.6546], ["O", 0.1834, 0.3599, 0.7397], ["Nb", 0.2284, 0.4408, 0.4792], ["O", 0.2484, 0.5538, 0.8158], ["Nb", 0.8999, 0.1504, 0.6294], ["O", 0.5269, 0.5758, 0.7947], ["Nb", 0.166, 0.5292, 0.7509], ["O", 0.6646, 0.3459, 0.5945], ["O", 0.684, 0.3864, 0.6956], ["O", 0.3566, 0.5389, 0.6164], ["O", 0.82, 0.9874, 0.6645], ["O", 0.74, 0.224, 0.7621], ["O", 0.564, 0.7438, 0.3748], ["O", 0.1911, 0.3833, 0.5518], ["Nb", 0.158, 0.687, 0.3455], ["Nb", 0.4702, 0.8747, 0.3592], ["O", 0.8183, 0.0017, 0.7667], ["O", 0.3472, 0.0552, 0.4562], ["O", 0.9856, 0.4287, 0.7639], ["O", 0.5722, 0.8497, 0.8066], ["O", 0.5254, 0.2456, 0.2796], ["O", 0.2853, 0.8651, 0.3586], ["Nb", 0.0561, 0.7585, 0.7116], ["O", 0.395, 0.6359, 0.7358], ["O", 0.7374, 0.1051, 0.8551], ["O", 0.4768, 0.1645, 0.6955], ["O", 0.1359, 0.8068, 0.4637], ["O", 0.5345, 0.5691, 0.5333], ["O", 0.4479, 0.4211, 0.3391], ["Zr", 0.5596, 0.1281, 0.4374], ["Nb", 0.7495, 0.8818, 0.4081], ["O", 0.7903, 0.2803, 0.5345], ["O", 0.9334, 0.5431, 0.4874], ["O", 0.4035, 0.8698, 0.6484], ["O", 0.1807, 0.1304, 0.5241], ["Nb", 0.6803, 0.0406, 0.7878], ["Zr", 0.508, 0.3797, 0.4891], ["O", 0.7613, 0.7632, 0.5767], ["Nb", 0.728, 0.7, 0.5086], ["O", 0.806, 0.7265, 0.4386], ["Nb", 0.212, 0.229, 0.5833], ["O", 0.0895, 0.2648, 0.6341], ["O", 0.1287, 0.8221, 0.6406], ["O", 0.1233, 0.6833, 0.2772], ["O", 0.0608, 0.4953, 0.3714], ["O", 0.8379, 0.2554, 0.3272], ["O", 0.307, 0.1817, 0.7718], ["O", 0.9052, 0.1266, 0.5604], ["O", 0.7434, 0.1277, 0.2335], ["O", 0.6812, 0.0728, 0.6127], ["O", 0.979, 0.8276, 0.7587], ["O", 0.9139, 0.0618, 0.2943], ["O", 0.2388, 0.9309, 0.7281], ["O", 0.6037, 0.9833, 0.7165], ["O", 0.3311, 0.6838, 0.3448], ["O", 0.4133, 0.922, 0.5384], ["O", 0.3153, 0.3443, 0.4749], ["Zr", 0.0514, 0.0691, 0.3536], ["Nb", 0.2229, 0.2319, 0.7197], ["O", 0.4156, 0.0878, 0.6026], ["O", 0.5586, 0.9216, 0.2959], ["O", 0.2855, 0.2165, 0.6515], ["Nb", 0.9448, 0.3167, 0.385], ["O", 0.859, 0.0262, 0.4504], ["O", 0.2804, 0.4881, 0.4091], ["Zr", 0.5933, 0.1446, 0.5607], ["Nb", 0.1712, 0.5211, 0.6066], ["O", 0.5261, 0.2898, 0.4152], ["Nb", 0.1801, 0.9924, 0.4787], ["Nb", 0.4517, 0.5495, 0.382], ["O", 0.4886, 0.0333, 0.7971], ["O", 0.5416, 0.8017, 0.5712], ["O", 0.9328, 0.7993, 0.5158], ["O", 0.161, 0.9044, 0.5541], ["Nb", 0.4425, 0.669, 0.8187], ["Zr", 0.512, 0.3237, 0.6475], ["O", 0.0499, 0.0234, 0.602], ["O", 0.1611, 0.6928, 0.7492], ["O", 0.3525, 0.8557, 0.2346], ["O", 0.0446, 0.2314, 0.3744], ["Nb", 0.7602, 0.078, 0.2938], ["O", 0.0389, 0.3397, 0.4639], ["Zr", 0.4366, 0.2262, 0.3443], ["O", 0.9929, 0.4545, 0.5821], ["O", 0.3485, 0.8002, 0.8478], ["Nb", 0.9808, 0.8402, 0.5948], ["O", 0.9309, 0.5778, 0.7049], ["O", 0.7152, 0.7315, 0.7333], ["Nb", 0.388, 0.076, 0.7519], ["O", 0.5438, 0.5327, 0.4346], ["Nb", 0.8271, 0.37, 0.7154], ["O", 0.4393, 0.4021, 0.7115], ["O", 0.5069, 0.0795, 0.3649], ["O", 0.0944, 0.0161, 0.4243], ["O", 0.7101, 0.5178, 0.51], ["O", 0.5724, 0.7441, 0.6641], ["O", 0.2337, 0.6924, 0.5846], ["O", 0.6916, 0.9924, 0.3743], ["O", 0.5905, 0.5395, 0.6445], ["Nb", 0.8761, 0.8971, 0.725], ["Nb", 0.5356, 0.6333, 0.5998], ["Nb", 0.2942, 0.897, 0.5971], ["O", 0.2374, 0.1253, 0.3324], ["O", 0.3385, 0.639, 0.4947], ["O", 0.6406, 0.7982, 0.4783], ["Nb", 0.4821, 0.8198, 0.5033], ["O", 0.4704, 0.8899, 0.4353], ["Nb", 0.5288, 0.5919, 0.7202], ["O", 0.0585, 0.0767, 0.7184], ["O", 0.6405, 0.0487, 0.499], ["O", 0.9209, 0.8145, 0.6659], ["O", 0.4036, 0.3194, 0.5719], ["Nb", 0.9575, 0.69, 0.45], ["O", 0.0026, 0.6817, 0.3818], ["H", 0.3631, 0.9428, 0.2268], ["H", 0.6019, 0.2397, 0.2678], ["H", 0.4345, 0.877, 0.2544], ["H", 0.2044, 0.7465, 0.2564], ["H", 0.255, 0.7596, 0.8378], ["H", 0.3973, 0.8909, 0.8317], ["H", 0.7681, 0.1971, 0.8645], ["H", 0.4497, 0.6981, 0.9128]]}, "structure_after_r2scan": {"lattice_angstrom": [[11.424, 0.0, 0.0], [-5.712, 9.894, 0.0], [0.0, 0.0, 26.48]], "sites_fractional": [["W", 0.1133, 0.6405, 0.0722], ["Se", 0.7807, 0.308, 0.0099], ["Se", 0.7803, 0.3084, 0.1362], ["W", 0.2801, 0.974, 0.0725], ["Se", 0.9466, 0.6417, 0.0096], ["Se", 0.9476, 0.6413, 0.1357], ["W", 0.1142, 0.1414, 0.0731], ["Se", 0.7805, 0.8083, 0.0103], ["Se", 0.7819, 0.8093, 0.1367], ["W", 0.2785, 0.4727, 0.0737], ["Se", 0.9469, 0.1411, 0.0102], ["Se", 0.9475, 0.1417, 0.1362], ["W", 0.4468, 0.8094, 0.0729], ["Se", 0.1138, 0.4735, 0.0097], ["Se", 0.1127, 0.4749, 0.1363], ["W", 0.4474, 0.3087, 0.0733], ["Se", 0.1136, 0.975, 0.0098], ["Se", 0.1146, 0.9747, 0.1361], ["W", 0.6161, 0.6416, 0.0739], ["Se", 0.2806, 0.308, 0.0102], ["Se", 0.2803, 0.3074, 0.1367], ["W", 0.78, 0.9746, 0.0733], ["Se", 0.4475, 0.6404, 0.0126], ["Se", 0.4471, 0.642, 0.1362], ["W", 0.6144, 0.1412, 0.073], ["Se", 0.2803, 0.8078, 0.0091], ["Se", 0.2784, 0.8061, 0.1351], ["W", 0.7803, 0.4746, 0.0728], ["Se", 0.4478, 0.1421, 0.01], ["Se", 0.4468, 0.1406, 0.1357], ["W", 0.9474, 0.8086, 0.073], ["Se", 0.6137, 0.4751, 0.0101], ["Se", 0.6146, 0.4742, 0.1367], ["W", 0.947, 0.3081, 0.0732], ["Se", 0.6142, 0.9749, 0.0097], ["Se", 0.6128, 0.974, 0.1361], ["O", 0.8963, 0.2568, 0.6646], ["Zr", 0.8907, 0.1827, 0.4923], ["O", 0.1925, 0.558, 0.6726], ["Nb", 0.863, 0.4741, 0.5542], ["O", 0.4463, 0.6546, 0.8952], ["O", 0.8105, 0.2406, 0.4251], ["O", 0.5871, 0.2295, 0.4952], ["O", 0.9065, 0.8949, 0.3645], ["O", 0.8934, 0.6268, 0.5878], ["Nb", 0.5872, 0.9092, 0.6541], ["O", 0.1936, 0.3706, 0.7331], ["Nb", 0.2465, 0.465, 0.4743], ["O", 0.239, 0.5464, 0.8174], ["Nb", 0.939, 0.1273, 0.6314], ["O", 0.5191, 0.5837, 0.8024], ["Nb", 0.1749, 0.5417, 0.7503], ["O", 0.6905, 0.3408, 0.5886], ["O", 0.7048, 0.3739, 0.6859], ["O", 0.3625, 0.511, 0.6021], ["O", 0.799, 0.9569, 0.6639], ["O", 0.7443, 0.2122, 0.7534], ["O", 0.5895, 0.7459, 0.3729], ["O", 0.1741, 0.4079, 0.5437], ["Nb", 0.183, 0.6941, 0.3429], ["Nb", 0.4961, 0.8756, 0.3573], ["O", 0.8177, 0.9936, 0.7668], ["O", 0.3567, 0.1168, 0.4658], ["O", 0.9917, 0.4217, 0.7582], ["O", 0.5705, 0.8556, 0.8149], ["O", 0.541, 0.2409, 0.272], ["O", 0.3127, 0.8671, 0.3596], ["Nb", 0.0561, 0.7576, 0.7058], ["O", 0.3963, 0.6601, 0.7442], ["O", 0.7468, 0.1212, 0.8495], ["O", 0.4844, 0.1608, 0.6925], ["O", 0.1547, 0.8539, 0.4614], ["O", 0.5477, 0.5801, 0.5288], ["O", 0.472, 0.4244, 0.3345], ["Zr", 0.6044, 0.138, 0.4304], ["Nb", 0.7737, 0.8851, 0.406], ["O", 0.8255, 0.2954, 0.5274], ["O", 0.9705, 0.5704, 0.4904], ["O", 0.41, 0.8774, 0.6443], ["O", 0.1688, 0.1534, 0.5348], ["Nb", 0.675, 0.0347, 0.7877], ["Zr", 0.5221, 0.3624, 0.4806], ["O", 0.7568, 0.7543, 0.5742], ["Nb", 0.7321, 0.6885, 0.5039], ["O", 0.8208, 0.723, 0.4357], ["Nb", 0.2759, 0.3065, 0.5723], ["O", 0.1298, 0.2754, 0.6299], ["O", 0.1379, 0.819, 0.6353], ["O", 0.1531, 0.7086, 0.2753], ["O", 0.0837, 0.5008, 0.3643], ["O", 0.8549, 0.255, 0.324], ["O", 0.2892, 0.1778, 0.7533], ["O", 0.9149, 0.1406, 0.5643], ["O", 0.7653, 0.1278, 0.2297], ["O", 0.6784, 0.0652, 0.6144], ["O", 0.9899, 0.84, 0.7547], ["O", 0.9341, 0.0621, 0.2913], ["O", 0.2475, 0.9225, 0.7212], ["O", 0.5974, 0.9599, 0.7186], ["O", 0.3549, 0.6824, 0.3458], ["O", 0.4316, 0.9351, 0.533], ["O", 0.3341, 0.3706, 0.4895], ["Zr", 0.0762, 0.0756, 0.348], ["Nb", 0.2219, 0.2479, 0.7019], ["O", 0.4441, 0.1013, 0.5979], ["O", 0.5794, 0.926, 0.2939], ["O", 0.3238, 0.2492, 0.6397], ["Nb", 0.9719, 0.3224, 0.3792], ["O", 0.8778, 0.0275, 0.4502], ["O", 0.2951, 0.4687, 0.4052], ["Zr", 0.6248, 0.1472, 0.5561], ["Nb", 0.1923, 0.5382, 0.604], ["O", 0.5542, 0.2913, 0.4084], ["Nb", 0.1852, 0.0327, 0.4824], ["Nb", 0.469, 0.5496, 0.3762], ["O", 0.488, 0.0404, 0.7928], ["O", 0.5508, 0.8062, 0.5684], ["O", 0.9378, 0.7988, 0.5154], ["O", 0.1739, 0.93, 0.555], ["Nb", 0.4286, 0.6748, 0.8277], ["Zr", 0.5375, 0.3139, 0.6384], ["O", 0.998, 0.9938, 0.6026], ["O", 0.1546, 0.6921, 0.7546], ["O", 0.3695, 0.9196, 0.2404], ["O", 0.0727, 0.2434, 0.3643], ["Nb", 0.781, 0.0799, 0.29], ["O", 0.0577, 0.346, 0.4546], ["Zr", 0.4619, 0.2261, 0.3383], ["O", 0.0046, 0.472, 0.5913], ["O", 0.3315, 0.8018, 0.8378], ["Nb", 0.9898, 0.834, 0.5927], ["O", 0.9442, 0.5767, 0.6989], ["O", 0.7149, 0.7305, 0.732], ["Nb", 0.3835, 0.0767, 0.7463], ["O", 0.5508, 0.5241, 0.4307], ["Nb", 0.8446, 0.353, 0.7087], ["O", 0.4484, 0.43, 0.7082], ["O", 0.5298, 0.0834, 0.3599], ["O", 0.116, 0.0648, 0.4249], ["O", 0.7175, 0.5082, 0.5039], ["O", 0.5512, 0.72, 0.6616], ["O", 0.2527, 0.704, 0.5773], ["O", 0.7177, 0.9957, 0.3716], ["O", 0.6082, 0.52, 0.6302], ["Nb", 0.8757, 0.8982, 0.7233], ["Nb", 0.565, 0.6324, 0.5985], ["Nb", 0.3142, 0.9118, 0.5919], ["O", 0.2621, 0.1214, 0.3297], ["O", 0.3599, 0.6593, 0.4844], ["O", 0.659, 0.7997, 0.474], ["Nb", 0.5125, 0.835, 0.5024], ["O", 0.506, 0.9129, 0.4319], ["Nb", 0.5231, 0.6034, 0.7304], ["O", 0.0427, 0.0906, 0.6989], ["O", 0.6742, 0.0481, 0.4994], ["O", 0.9276, 0.8036, 0.6656], ["O", 0.4489, 0.323, 0.5601], ["Nb", 0.9858, 0.7108, 0.4497], ["O", 0.0365, 0.6919, 0.3833], ["H", 0.3849, 0.0109, 0.2398], ["H", 0.6234, 0.2579, 0.2557], ["H", 0.452, 0.9253, 0.2542], ["H", 0.2275, 0.79, 0.2574], ["H", 0.2502, 0.7684, 0.8172], ["H", 0.3926, 0.8954, 0.8258], ["H", 0.7924, 0.2073, 0.8661], ["H", 0.4479, 0.6421, 0.9316]]}, "definitions": "The barrier for holes is the channel's valence edge less the insulator's, and that for electrons is the insulator's conduction edge less the channel's. By our own rule, the glass's valence edge passes over one filled level for every 20 anions, which in oxides usually puts it 0.2 to 0.7 eV under the highest, and with nitrogen can put it further. Its conduction edge passes over up to as many empty levels that are spread over fewer than ten atoms.", "run_times": ["r²SCAN and HSE06 on the channel in our DFT code, 2 runs (3 to 12 atoms): 24 to 45 s each on 16 vCPUs (AMD EPYC, Intel Xeon).", "melt, quench and vibrations of the glass with PET-MAD, 6 runs (102 atoms): 2,192 to 2,818 s each on 4 vCPUs (AMD EPYC).", "r²SCAN relaxation of the glass in our DFT code, 6 runs (102 atoms): 332 to 921 s each on 16 vCPUs (AMD EPYC, Intel Xeon).", "levels of the glass in our DFT code, once with HSE06 and twice with dielectric-dependent PBE0, 6 runs (102 atoms): 300 to 539 s each on 16 vCPUs (AMD EPYC).", "melt and quench of the film with PET-MAD, 16 runs (131 atoms): 1,866 to 2,802 s each on 4 vCPUs (AMD EPYC).", "relaxation of the sheet on the film with PET-MAD and D3, 16 runs (167 atoms): 266 to 1,051 s each on 4 vCPUs (AMD EPYC).", "r²SCAN+rVV10 relaxation of the stack in our DFT code, 16 runs (167 atoms): 84 to 233 s each on 16 vCPUs (AMD EPYC, Intel Xeon)."]}